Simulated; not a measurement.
{"formula": "Sc4MgO", "space_group": "C2/c", "property": "orbital make-up of the electronic states", "method": {"name": "r²SCAN, with Löwdin's projections of the states", "program": "our DFT code", "known_error": "In our tests on 61 crystals, our DFT code and VASP agreed within 0.05 eV on a centre and 1 point on a share nine times in ten, but another choice of orbitals often changes a share by 10 to 60% of itself, and typically moves a centre by 0.1 eV, or by 0.3 for an early metal's d and 0.7 for a metal's p."}, "notes": ["Our DFT code projects the states on free atoms' orbitals, made orthogonal by Löwdin's method, and our own script averages over energy, so counts and shares are approximate.", "A shell's centre is the mean energy of the middle 80% of its filled states, over all its element's atoms, and its marks are the means around their 10% and 90% points. Its count includes its share of the bonds, so a formally empty shell has one too.", "What a shell has below the lowest energy that is counted, as in the 2s bands of N, O and F, is left out, so its count can be short.", "Energies are from the Fermi level, and states are counted down to −12 eV. A shell may have gaps between its marks, so its centre is a mean and needn't be a level. Weight in a distant band can pull a mark far out, and the centre too.", "Densities of states are of both spins, and are converged to about 5%, except beside narrow peaks and in dips. Those at the Fermi level are averaged over about 0.1 eV, so beside a steep edge they take in its tail.", "The rest of the states lies in shells that aren't named, such as most elements' outer s, or in no orbital, as between the atoms. Most metals' empty p shells aren't projected on, so their neighbours' counts and shares take in part of that weight.", "The d shell of Sc is wide enough to take in part of the neighbours' states, so its weight in the filled states and at the Fermi level can be too high."], "caution": "The crystal's structure or ground state is in some doubt; see the notes after the results.", "values": {"filled_shells": {"Sc 3d": {"electrons_per_atom": 1.9, "centre_eV": -0.99, "lower_mark_eV": -4.7, "upper_mark_eV": -0.1}, "O 2p": {"electrons_per_atom": 5.0, "centre_eV": -6.38, "lower_mark_eV": -6.8, "upper_mark_eV": -5.5}}, "states_at_the_fermi_level_per_eV_per_atom": 0.88, "mean_states_per_eV_per_atom_in_ranges_from_the_fermi_level": {"−1.5 to 0 eV": 0.85, "−0.3 to 0 eV": 1.13, "0 to 0.3 eV": 0.81, "0 to 1.5 eV": 0.82}, "shares_at_the_fermi_level_percent": {"Sc 3d": 83, "O 2p": 1, "the rest": 16}, "states_at_the_fermi_level_per_eV_per_atom_of_its_element": {"Sc 3d": 1.1, "O 2p": 0.042}}, "structure": {"cell": {"a": 14.339, "b": 5.546, "c": 6.218, "beta": 104.82}, "sites": [["Sc", "8f", 0.1066, 0.0739, 0.9415], ["Sc", "8f", 0.2039, 0.4322, 0.6688], ["Mg", "4e", 0, 0.4179, 0.25], ["O", "4c", 0.25, 0.25, 0]], "relaxed_in": "r²SCAN", "starting_structure": "a calculated one from the Alexandria database"}, "ground_state": {"method": "r²SCAN", "program": "our DFT code", "energy_above_hull_meV_per_atom": 67, "magnetic_order": "ferromagnetic", "kind_of_order_is_decided_in_this_method": false}, "notes_on_the_results": {"notes": ["Within 1.5 eV of the Fermi level the density of states, per eV and atom and averaged over about 0.1 eV, is highest (1.28) at the upper end of that range. Within 1.5 eV of the Fermi level it is lowest (0.47) at the lower end of that range.", "The remaining notes are on the crystal's structure and ground state.", "The magnetic order is undecided, since the lowest states are too close to rank with confidence. DFT often gives a metal weak moments that the real one lacks, so this one's may not be real."]}, "run_times": {"this_property": ["Our DFT code, r²SCAN single point with density of states (12 atoms, 294 k-points, 1,859-point k-mesh for the density of states, spin-polarised): 1.7 min on 16 vCPUs (AMD EPYC)."]}}